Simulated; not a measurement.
{"formula": "Mn2Si2O7", "space_group": "C2/m", "property": "altermagnetism and spin splitting", "method": {"name": "r²SCAN+U (U = 1.7 eV on Mn)", "program": "dft", "known_error": "Its classing of a given order agreed with a second analysis for all 137 antiferromagnets in our tests, so it is as sure as the calculated order and structure."}, "notes": ["The remaining notes are on the crystal's structure and ground state.", "In our tests on oxides, the gap in r²SCAN with a U missed measured ones by 0.5 eV on average, and was about as often too wide as too narrow.", "r²SCAN+U can choose the wrong magnetic order, or give one to a crystal that really has none."], "caution": "The crystal's structure or ground state is in some doubt; see the notes after the results.", "structure": {"cell": {"a": 6.753, "b": 8.069, "c": 4.753, "beta": 109.55}, "sites": [["Mn", "4g", 0, 0.3133, 0], ["Si", "4i", 0.2042, 0, 0.4037], ["O", "2c", 0, 0, 0.5], ["O", "4i", 0.3983, 0, 0.7264], ["O", "8j", 0.2112, 0.1644, 0.2125]], "relaxed_in": "r²SCAN+U (U = 1.7 eV on Mn)", "starting_structure": "a calculated one from the Open Quantum Materials Database"}, "values": {"is_altermagnet": false, "largest_spin_moment_within_a_sphere_μB": 3.31}, "ground_state": {"method": "r²SCAN+U", "program": "dft", "energy_above_hull_meV_per_atom": 56, "magnetic_order": "antiferromagnetic"}, "notes_on_the_results": {"notes": ["In the calculated order, spins are opposed in all of the Mn–Mn pairs at 3.01 Å and in all at 3.53 Å. The real crystal's pattern can be another.", "It isn't an altermagnet, since an inversion takes one spin's atoms to the other's, which makes the two spins' bands the same at every k-point. None of the orders that were searched is one.", "The remaining notes are on the crystal's structure and ground state.", "In rougher runs, whose k-points may differ, another magnetic order lies only 2.0 meV per Mn above the one that is given, and has a gap in r²SCAN+U that is about 0.6 eV narrower."]}}